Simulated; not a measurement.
{"formula": "B4C", "space_group": "R-3m", "property": "the formation energy and the cohesive energy", "method": {"name": "the RPA on formation and cohesion, starting from the crystal as relaxed in r²SCAN", "program": "VASP 6.6.1", "as_run": ["VASP calculated the energy by the RPA, with exact exchange, on r²SCAN's orbitals, for the structure that r²SCAN relaxed, and moved no atom."], "by_quantity": ["formation energy, cohesive energy: RPA"], "in_general": "Exact exchange plus correlation in the random-phase approximation (RPA), on r²SCAN's orbitals, for the relaxed crystal, its elements and most free atoms, without vibrations. It takes metals and magnets. In our tests it missed 41 measured formation enthalpies by 0.05 eV per atom on average, and r²SCAN by 0.07. Twelve light insulators' cohesive energies were 0.1 to 0.4 eV per atom below the measurements in Goldzak et al. (2022). VASP gives the exchange and correlation energies. In a second check, our DFT code repeats them for the crystal and most elements, but no free atom. Our own scripts combine and extrapolate runs with several cutoffs, k-meshes, boxes and frozen cores.", "caveats": ["The error is judged from the changes with the k-mesh and from tests against a second program. The cohesive energy's error also has an allowance for the free atoms, which is largest, and partly a guess, for an open d shell. Both errors leave out the RPA's own error.", "The RPA's orbitals, r²SCAN's and not PBEsol's, were chosen here partly because they matched measured energies and volumes slightly better, in tests that may have included this crystal.", "This is the ideal B₁₂(CCC) structure that was first published. Real boron carbide has mostly B₁₁C icosahedra and C–B–C chains, and a model of that is calculated apart."]}, "notes": ["VASP calculated the energy by the RPA, with exact exchange, on r²SCAN's orbitals, for the structure that r²SCAN relaxed, and moved no atom.", "The error is judged from the changes with the k-mesh and from tests against a second program. The cohesive energy's error also has an allowance for the free atoms, which is largest, and partly a guess, for an open d shell. Both errors leave out the RPA's own error. Between two forms of one formula the elements cancel, which usually leaves an error of 0.01 to 0.025 eV per atom. The calculations went as far as 27 k-points for B₄C."], "values": {"formation_energy_by_the_RPA_in_eV_per_atom": -0.05, "cohesive_energy_by_the_RPA_in_eV_per_atom": 5.95}, "structure": {"cell": {"a": 5.632, "c": 12.076}, "sites": [["B", "18h", 0.1079, 0.8921, 0.3861], ["B", "18h", 0.166, 0.834, 0.1404], ["C", "3a", 0, 0, 0], ["C", "6c", 0, 0, 0.1098]], "relaxed_in": "r²SCAN", "starting_structure": "a calculated one from the Materials Project"}, "notes_on_the_results": {"notes": ["Formation energy by the RPA: −0.05 ± 0.03 eV per atom, from α-rhombohedral B (space group R-3m) and graphite (space group P6_3/mmc), whose energies were found beforehand. Solid B and C are as r²SCAN+rVV10 relaxed them.", "r²SCAN itself gives a formation energy of −0.048 eV per atom.", "Cohesive energy by the RPA: 5.95 ± 0.05 eV per atom, from free atoms, without zero-point motion. For comparison, it gives 5.59 for α-rhombohedral B and 7.10 for graphite, in eV per atom.", "r²SCAN itself gives a cohesive energy of 6.52 eV per atom. On the same structure as the RPA, exact exchange alone gives 4.6 eV per atom."], "on_the_method": {"uncertainty_of_the_calculation": {"formation energy": "0.03 eV per atom", "cohesive energy": "0.05 eV per atom"}}}, "run_times": {"this_calculation": ["Choice of k-meshes: 2 s on 4 vCPUs (AMD EPYC).", "VASP, r²SCAN ground state, 4 runs (15 atoms): from 11 s (3×3×3 k-mesh) to 34 s (6×6×6 k-mesh) on 16 vCPUs, summing to 79 s.", "VASP, RPA@r²SCAN total energy with its ground state (15 atoms, 4 k-points, 540 eV cutoff, all bands, 360 eV response cutoff): 6.6 min on 16 vCPUs (AMD EPYC).", "VASP, RPA@r²SCAN total energy at reduced cutoffs with its ground state, 3 runs (15 atoms, 400 eV cutoff, bands to 220 eV, 150 eV response cutoff): from 23 s (4 k-points) to 1.9 min (3×3×3 k-mesh) on 16 vCPUs, summing to 3.4 min.", "Together these used 3.0 vCPU-hours."]}}